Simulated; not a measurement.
{"material": "amorphous Ag₂₅Ge₉Te₆₆", "nominal_atomic_percent": {"Ag": 25.0, "Ge": 9.0, "Te": 66.0}, "how_its_cells_were_made": "The learned potential PET-MAD-S 1.6 cooled 6 melts of about 100 atoms (starting temperature 1000 to 1100 K) at 7.5 to 8.7 K/ps, under 1 GPa and with its pressure corrected to DFT's, to 45% of their starting temperature, and then to 300 K in a few ps. VASP, in r²SCAN+rVV10 without spin, then relaxed each glass's atoms and volume at 0 K. The melts were cooled under a load, which was chosen to bring six trial glasses near their measured densities. So fast a quench leaves more disorder than a real glass has, and the composition may really crystallise or unmix.", "cell": "Number 5 of 6. One cell's values scatter about the glass's.", "atoms_in_the_cell": {"Ag": 24, "Ge": 9, "Te": 64}, "structure": {"method": "A learned potential's quench, last relaxed in r²SCAN+rVV10 by our DFT code.", "cubic_cell_side_angstrom": 14.315, "positions_angstrom": {"Ag": [[2.52, 7.08, 8.6], [10.44, 10.89, 12.32], [13.13, 6.14, 5.07], [9.66, 1.62, 0.27], [0.42, 6.22, 10.33], [4.95, 8.04, 5.26], [6.83, 2.66, 0.17], [6.19, 10.46, 12.68], [5.22, 12.3, 0.88], [12.06, 1.87, 10.02], [12.24, 2.7, 13.53], [2.59, 3.36, 12.43], [10.88, 2.29, 4.93], [9.77, 0.08, 3.43], [1.44, 5.8, 3.79], [6.87, 10.09, 5.63], [7.29, 0.24, 9.33], [7.73, 13.11, 6.55], [8.67, 4.03, 4.34], [4.57, 1.48, 8.58], [9.17, 5.25, 6.87], [12.52, 10.11, 2.56], [13.16, 5.87, 0.67], [0.97, 10.75, 9.84]], "Ge": [[10.46, 8.55, 6.0], [4.89, 4.48, 11.97], [2.69, 10.7, 6.5], [8.22, 10.61, 1.44], [10.74, 6.46, 12.5], [5.09, 4.64, 5.97], [14.12, 11.43, 13.5], [2.75, 7.69, 12.84], [1.89, 2.55, 5.59]], "Te": [[5.38, 13.1, 7.96], [6.63, 5.51, 7.86], [7.22, 7.52, 3.57], [9.84, 3.87, 1.79], [1.9, 12.14, 12.08], [3.35, 9.71, 8.79], [1.94, 8.79, 3.19], [8.75, 12.24, 10.37], [12.64, 3.38, 2.02], [10.2, 6.84, 0.78], [13.67, 7.55, 2.79], [5.97, 9.27, 1.52], [13.77, 8.84, 13.42], [1.92, 13.12, 7.33], [6.69, 5.35, 13.85], [0.42, 10.02, 5.39], [8.43, 9.01, 7.58], [8.26, 1.6, 5.61], [7.4, 1.16, 2.46], [8.31, 11.8, 3.92], [13.61, 8.69, 10.61], [10.72, 13.49, 0.89], [10.24, 6.41, 4.53], [11.4, 0.02, 7.93], [3.59, 0.17, 0.35], [6.12, 4.95, 3.53], [6.66, 1.14, 12.07], [4.08, 2.53, 1.64], [2.47, 4.5, 9.75], [4.65, 2.09, 5.77], [0.44, 1.65, 13.09], [0.07, 0.41, 10.67], [12.97, 5.14, 12.3], [1.66, 1.99, 8.71], [3.91, 0.77, 11.89], [1.68, 5.44, 14.09], [13.38, 0.03, 1.88], [7.46, 8.31, 11.45], [4.44, 6.82, 10.84], [10.57, 9.69, 0.61], [13.1, 3.97, 8.51], [12.29, 14.1, 4.44], [1.55, 3.21, 2.85], [3.04, 6.24, 6.01], [9.27, 1.88, 8.25], [4.33, 10.67, 4.53], [9.89, 11.78, 7.8], [6.28, 3.3, 9.91], [11.07, 10.78, 4.79], [0.3, 11.74, 1.77], [12.68, 7.81, 7.37], [1.79, 14.25, 4.8], [8.93, 4.76, 11.56], [13.73, 11.92, 7.8], [3.61, 10.57, 13.73], [7.84, 12.5, 14.01], [10.01, 2.17, 11.87], [6.25, 10.95, 9.79], [5.79, 13.36, 3.39], [10.25, 8.57, 10.92], [4.15, 6.53, 0.65], [11.08, 5.9, 8.77], [13.15, 3.51, 5.75], [12.19, 12.95, 12.56]]}}, "density": {"method": "The volume that VASP's r²SCAN+rVV10 gave after the learned potential's quench.", "known_error": "It was about 4% under the measured density in 32 chalcogenide glasses and films.", "g_per_cm3": 6.46}, "thermal_conductivity": {"method": "Calculated by the harmonic theory of Allen and Feldman, in r²SCAN+rVV10 without spin, by our plane-wave PAW DFT code. That relaxed the cell's atoms again at its volume, to 0.003 eV/Å, and found its force constants by perturbation theory, at 420 eV and Γ. They were interpolated to 4×4×4 wavevectors. The long-ranged forces of the Born charges are left out in this cell, where the filled and empty levels at that k-point, which may be a defect's, lie within 0.5 eV, and the levels there are smeared by 0.05 eV. A mode's diffusivity sums its couplings to the others by the heat flux, and we gave that sum's delta function a Gaussian's standard deviation of 0.29 meV, which is four spacings of the lower half of the modes. The modes have Bose–Einstein statistics, and the structure is frozen at every temperature. Anharmonicity, the long free paths of sound waves, any electrons' heat and a film's interfaces are left out.", "known_error": "It usually reads low, and it failed its check on changes. For about 35 chalcogenide glasses and films at room temperature, it gave a median of about 0.75 of the measured value, and 0.6 to 1.15 for eight in ten. Most bulk selenides read about 0.7, as did Ge₂Sb₂Te₅, the best-measured film, while one laboratory's films and two Te-rich glasses mostly read high. It followed the changes among bulk Ge–Ga–Se glasses, but among like tellurides it did worse than assuming none. Other temperatures are unchecked, and many such glasses soften or crystallise below 600 K.", "at_300_k_w_per_m_k": 0.158, "along_x_y_and_z_at_300_k_w_per_m_k": [0.17, 0.161, 0.142], "by_temperature_w_per_m_k": {"100 K": 0.149, "150 K": 0.154, "200 K": 0.156, "250 K": 0.157, "300 K": 0.158, "400 K": 0.158, "500 K": 0.159, "600 K": 0.159}}, "run_times": ["r²SCAN+rVV10 relaxation, perturbation theory and Allen–Feldman sums in our DFT code (97 atoms): 3,628 s on 16 vCPUs (AMD EPYC)."]}